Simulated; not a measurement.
{"formula": "HfO2", "space_group": "P2_1/c", "property": "a dopant's or impurity's charge states, levels and formation energy", "of": {"defect": "Ce on Hf's site"}, "series": ["Guests on Hf's site in HfO2 (P2_1/c)", "Ce on Hf's site in different crystals"], "results": {"r²SCAN": {"method": {"name": "r²SCAN supercell at one k-point, searched from several starting structures in PBEsol, corrected for its size, and set against HSE06's band edges, with the energies of the states that are stable or nearly so from a larger supercell of 144 atoms", "program": "VASP 6.6.1 for the supercells and the alignment of the band edges, and our DFT code for the host's permittivities, gap in HSE06 and competing phases, with our own scripts for the search, the relaxations and the size correction", "known_error": "Levels of a 4f shell weren't checked against measurement. In r²SCAN, Eu's lay 1.1 and 2.9 eV nearer the valence band, in two crystals, than an empirical model of spectra puts them. Formation energies were checked only for 8 interstitial 3d metals in Si, and were 0.43 eV (16%) from measured ones on average, and mostly too low.", "formation_energies": "They are VASP's, all lowered by 0.13 eV, which is our DFT code's difference from it on single points at a charge of 0, each with its own elements. That is because VASP's PAW files here are lighter."}, "values": {"host_band_gap_in_HSE06_eV": 5.68, "stable_charges": [0, -1], "further_charges_may_be_stable": true, "transition_levels": [{"charges": "0/-1", "above_valence_band_eV": 3.74, "below_conduction_band_eV": 1.94}], "formation_energy_with_fermi_level_at_valence_band_top_eV": {"0": 0.96, "-1": 4.7}, "formation_energy_with_fermi_level_in_mid_gap_eV": 0.96, "growth_for_these_energies": {"favours_the_defect": "most", "chemical_potentials_from_elements_at_0_K_eV": {"Ce": -5.0, "Hf": -5.23}, "in_equilibrium_with": ["solid CeO₂ from the Materials Project"]}, "unpaired_electrons": {"0": 0, "-1": 1}}, "bader_charges": {"method": "Bader's partition of r²SCAN's density in our DFT code, on VASP's structures and spins, in units of e. They are usually much smaller than formal charges.", "by_the_cell's_charge": {"+2": {"guest": 2.41, "atom_that_it_replaces": 2.73, "nearest_neighbours": [{"element": "O", "count": 7, "mean_charge": -1.14, "in_the_perfect_crystal": -1.37}]}, "0": {"guest": 2.41, "atom_that_it_replaces": 2.73, "nearest_neighbours": [{"element": "O", "count": 7, "mean_charge": -1.32, "in_the_perfect_crystal": -1.37}]}, "−1": {"guest": 2.11, "atom_that_it_replaces": 2.73, "nearest_neighbours": [{"element": "O", "count": 7, "mean_charge": -1.35, "in_the_perfect_crystal": -1.37}]}}}, "second_code": {"method": "Our DFT code repeated the stable states in r²SCAN as single points on VASP's structures and spins, with its own PAW files and its own energies of the elements. It then searched each for a lower electronic state, with the spin free and the atoms held. The structures, the band edges, any change in a larger supercell and any hydrogen-like estimate are taken from the first calculation, so those aren't checked. For a localised carrier only the closed shell at its structure was repeated, since its energy is taken from that.", "levels_above_valence_band": {"(0/−1)": {"VASP_eV": 3.74, "dft_eV": 3.82, "difference_as_percent_of_the_gap": 1.4}}, "formation_energy_from_the_elements_in_mid_gap": {"VASP_eV": 1.32, "dft_eV": 1.19, "difference_as_percent": -9.6}, "search_by_charge": {"+2": "It found no state more than 0.05 eV lower.", "0": "It found no state more than 0.05 eV lower.", "−1": "It found no state more than 0.05 eV lower."}}, "g0w0": {"method": "Our DFT code ran G₀W₀ from r²SCAN, without spin–orbit coupling, on the host's own cell, with a k-mesh of 3×3×3, and on the defect's closed shells, with the supercell's 72 sites and one k-point. A closed shell's quasiparticle gives the level with the atoms held, and our own code corrects that for the cell's size, taking its charge as a point. VASP's energy of the relaxation that follows is added where an electron leaves, and subtracted where one arrives. A level that takes several electrons at once is the mean of its steps. These levels weren't converged in the cell's size or checked against measurements, and a d or f level can depend strongly on the functional from which G₀W₀ starts.", "host's_gap_eV": 6.11, "levels": {"(0/−1)": {"r²SCAN's_level_as_percent_of_HSE06's_gap": 66, "G₀W₀'s_level_above_its_valence_band_eV": 3.6, "as_percent_of_its_gap": 59, "steps": [{"from_charge": 0, "to_charge": -1, "G₀W₀'s_level_with_the_atoms_held_eV": 4.42, "r²SCAN's_relaxation_energy_eV": 0.8, "change_in_a_larger_supercell_eV": -0.02}]}}}}, "HSE06": {"method": {"name": "HSE06 supercell at one k-point, with the atoms relaxed from where r²SCAN left them after a search in PBEsol, and corrected for its size, with r²SCAN's changes of energy in a larger supercell of 144 atoms", "program": "Our DFT code, after the semilocal runs in VASP 6.6.1, with our own scripts for the search, the relaxations and the size correction", "known_error": "Levels of a 4f shell weren't checked against measurement. In r²SCAN, Eu's lay 1.1 and 2.9 eV nearer the valence band, in two crystals, than an empirical model of spectra puts them."}, "values": {"host_band_gap_eV": 5.72, "stable_charges": [0, -1], "further_charges_may_be_stable": true, "transition_levels": [{"charges": "0/-1", "above_valence_band_eV": 3.63, "below_conduction_band_eV": 2.09}], "capture_of_a_carrier": {"charge_before": -1, "captures": "hole", "zero_phonon_line_eV": 3.63, "relaxation_energy_eV": 1.0, "mean_phonon_energy_meV": 78, "huang_rhys_factor": 12.9, "classical_barrier_to_nonradiative_capture_eV": 1.73, "emission_peak_if_radiative_eV": 2.63, "emission_width_at_300_K_eV": 0.69}}}, "DD-RSH-CAM": {"method": {"name": "DD-RSH-CAM supercell at one k-point, with the atoms relaxed from where r²SCAN left them after a search in PBEsol, and corrected for its size, with r²SCAN's changes of energy in a larger supercell of 144 atoms", "program": "Our DFT code, after the semilocal runs in VASP 6.6.1, with our own scripts for the search, the relaxations and the size correction", "known_error": "Levels of a 4f shell weren't checked against measurement. In r²SCAN, Eu's lay 1.1 and 2.9 eV nearer the valence band, in two crystals, than an empirical model of spectra puts them."}, "values": {"host_band_gap_eV": 6.84, "stable_charges": [0, -1], "further_charges_may_be_stable": true, "transition_levels": [{"charges": "0/-1", "above_valence_band_eV": 4.47, "below_conduction_band_eV": 2.37}], "capture_of_a_carrier": {"charge_before": -1, "captures": "hole", "zero_phonon_line_eV": 4.47, "relaxation_energy_eV": 1.14, "mean_phonon_energy_meV": 79, "huang_rhys_factor": 14.5, "classical_barrier_to_nonradiative_capture_eV": 2.42, "emission_peak_if_radiative_eV": 3.33, "emission_width_at_300_K_eV": 0.74}}}}, "formation_energy_from_the_elements_in_mid_gap": {"about": "The guest comes from its element at 0 K, and any atom that it replaces returns to its own, so no compound limits their chemical potentials. The Fermi level is in the middle of HSE06's gap, and each method has its own lowest charge there. The elements have r²SCAN's structures and magnetic orders in each method, but for weak moments and moves worth under 0.05 eV, and any change that r²SCAN found in a larger supercell is added in each. Unless it's noted otherwise, the r²SCAN and rev-vdW-DF2 values are VASP's, shifted by our DFT code's difference from it on single points in r²SCAN. The HSE06 value comes from the same code and supercells as its levels, with no dispersion forces. The rev-vdW-DF2 value comes from single points in VASP on r²SCAN's structures and spins, at each charge within 0.5 eV of the lowest in r²SCAN. HSE06's and rev-vdW-DF2's formation energies haven't been checked against measurements. HSE06's value rests on elemental Ce and Hf, and a hybrid is poorly suited to a metal with partly filled d bands.", "r²SCAN": {"program": "VASP, shifted towards our DFT code", "charge": 0, "energy_eV": 1.19}, "HSE06": {"program": "our DFT code", "charge": 0, "energy_eV": 0.64, "by_charge_with_fermi_level_at_valence_band_top_eV": {"0": 0.64, "−1": 4.27}}, "rev-vdW-DF2": {"program": "VASP, shifted towards our DFT code", "charge": 0, "energy_eV": 1.2}, "agreement": {"on_the_sign": "they agree", "spread_eV": 0.56, "spread_as_percent_of_the_mean_size": 55}}, "explaining_quantities": {"about": "These are for the first supercell, and the charges that came out stable, except those whose energy is only an estimate. Each functional relaxes from the last one's structure, and stops once it's predicted to gain under 8 meV more (16 in r²SCAN, after its first step), so distances may be a few hundredths of an Å off its own minimum, or still the last one's. One k-point can split bonds that should be equal, by as much as 6% for a soft centre in a narrow gap, and so a splitting of that size doesn't show a real distortion. A guest's move off its site may be false too. Orbitals are Kohn–Sham ones at the supercell's one k-point, which misses the band edges, and count from that functional's own valence-band top with no correction for the cell's charge, so they aren't transition levels. The nearest atoms needn't all be bonded.", "host_band_edges_on_r²SCAN's_structure_with_the_mean_potentials_aligned": {"r²SCAN": {"valence_band_top_eV": 0.0, "conduction_band_bottom_eV": 4.55}, "HSE06": {"valence_band_top_eV": -0.7, "conduction_band_bottom_eV": 4.98}}, "host_static_permittivity_in_r²SCAN_principal_values": [14.6, 18.2, 20.1], "r²SCAN": {"moments_and_shares": "within VASP's atomic spheres", "nearest_atoms_of_the_replaced_atom_Å": {"O": [2.04, 2.05, 2.13, 2.14, 2.16, 2.24, 2.25]}, "by_charge": {"+2": {"is_settled": false, "nearest_atoms_Å": {"O": [2.13, 2.16, 2.24, 2.29, 2.32, 2.33, 2.37]}, "guest_off_its_site_Å": 0.21, "largest_move_of_a_host_atom_Å": 1.1, "the_cell's_moment_μB": 0, "highest_filled_orbital": {"eV": -0.12, "percent_on_the_guest": 1}, "lowest_empty_orbital": {"eV": 1.96, "percent_on_the_guest": 98}}, "+1": {"is_settled": false, "nearest_atoms_Å": {"O": [2.13, 2.16, 2.26, 2.29, 2.32, 2.35, 2.39]}, "guest_off_its_site_Å": 0.07, "largest_move_of_a_host_atom_Å": 0.21, "percent_of_the_trapped_carrier_on_the_guest": 1}, "0": {"no_atom_moved_in_this_functional": true, "nearest_atoms_Å": {"O": [2.14, 2.15, 2.25, 2.26, 2.31, 2.33, 2.38]}, "guest_off_its_site_Å": 0.06, "largest_move_of_a_host_atom_Å": 0.15, "the_cell's_moment_μB": 0, "highest_filled_orbital": {"eV": -0.08, "percent_on_the_guest": 0}, "lowest_empty_orbital": {"eV": 2.32, "percent_on_the_guest": 98}}, "-1": {"nearest_atoms_Å": {"O": [2.23, 2.24, 2.31, 2.36, 2.4, 2.41, 2.43]}, "guest_off_its_site_Å": 0.08, "largest_move_of_a_host_atom_Å": 0.25, "the_cell's_moment_μB": 1, "moment_on_the_guest_μB": 0.93, "highest_filled_orbital": {"eV": 4.11, "percent_on_the_guest": 96}, "lowest_empty_orbital": {"eV": 4.82, "percent_on_the_guest": 8}}}}, "HSE06": {"moments_and_shares": "Hirshfeld's and Voronoi's, in our DFT code", "nearest_atoms_of_the_replaced_atom_Å": {"O": [2.04, 2.05, 2.13, 2.14, 2.16, 2.24, 2.25]}, "by_charge": {"+2": {"is_settled": false, "nearest_atoms_Å": {"O": [2.11, 2.15, 2.22, 2.27, 2.3, 2.32, 2.34]}, "guest_off_its_site_Å": 0.2, "largest_move_of_a_host_atom_Å": 1.13, "the_cell's_moment_μB": 0, "highest_filled_orbital": {"eV": -0.11, "percent_on_the_guest": 0}, "lowest_empty_orbital": {"eV": 3.8, "percent_on_the_guest": 92}}, "0": {"nearest_atoms_Å": {"O": [2.13, 2.14, 2.24, 2.25, 2.3, 2.33, 2.36]}, "guest_off_its_site_Å": 0.06, "largest_move_of_a_host_atom_Å": 0.13, "the_cell's_moment_μB": 0, "highest_filled_orbital": {"eV": -0.07, "percent_on_the_guest": 0}, "lowest_empty_orbital": {"eV": 4.25, "percent_on_the_guest": 93}}, "-1": {"nearest_atoms_Å": {"O": [2.21, 2.22, 2.3, 2.35, 2.39, 2.4, 2.42]}, "guest_off_its_site_Å": 0.09, "largest_move_of_a_host_atom_Å": 0.24, "the_cell's_moment_μB": 1, "moment_on_the_guest_μB": 0.98, "highest_filled_orbital": {"eV": 3.47, "percent_on_the_guest": 94}, "lowest_empty_orbital": {"eV": 6.01, "percent_on_the_guest": 1}}}}, "DD-RSH-CAM": {"moments_and_shares": "Hirshfeld's and Voronoi's, in our DFT code", "nearest_atoms_of_the_replaced_atom_Å": {"O": [2.05, 2.05, 2.13, 2.14, 2.15, 2.24, 2.25]}, "by_charge": {"+2": {"is_settled": false, "nearest_atoms_Å": {"O": [2.11, 2.15, 2.21, 2.26, 2.29, 2.3, 2.34]}, "guest_off_its_site_Å": 0.21, "largest_move_of_a_host_atom_Å": 1.12, "the_cell's_moment_μB": 0, "highest_filled_orbital": {"eV": -0.12, "percent_on_the_guest": 0}, "lowest_empty_orbital": {"eV": 6.04, "percent_on_the_guest": 66}}, "0": {"nearest_atoms_Å": {"O": [2.13, 2.14, 2.23, 2.24, 2.28, 2.33, 2.35]}, "guest_off_its_site_Å": 0.05, "largest_move_of_a_host_atom_Å": 0.13, "the_cell's_moment_μB": 0, "highest_filled_orbital": {"eV": -0.08, "percent_on_the_guest": 0}, "lowest_empty_orbital": {"eV": 6.62, "percent_on_the_guest": 83}}, "-1": {"nearest_atoms_Å": {"O": [2.21, 2.23, 2.29, 2.36, 2.4, 2.41, 2.42]}, "guest_off_its_site_Å": 0.1, "largest_move_of_a_host_atom_Å": 0.24, "the_cell's_moment_μB": 1, "moment_on_the_guest_μB": 0.99, "highest_filled_orbital": {"eV": 2.44, "percent_on_the_guest": 94}, "lowest_empty_orbital": {"eV": 7.13, "percent_on_the_guest": 1}}}}}, "structure": {"host": {"relaxed_in": "r²SCAN", "relaxed_by": "our DFT code", "cell": {"a": 5.113, "b": 5.182, "c": 5.295, "beta": 99.47}, "sites": [["Hf", "4e", 0.2237, 0.0419, 0.2917], ["O", "4e", 0.052, 0.7423, 0.5215], ["O", "4e", 0.4299, 0.1661, 0.6561]], "starting_structure": "a measured one from the Crystallography Open Database"}, "defect_in_r²SCAN": {"supercell_vectors_Å": [[5.978, -5.182, -5.23], [5.978, 5.182, -5.23], [3.385, 0.0, 10.441]], "the_16_nearest_atoms_from_the_guest_by_charge_Å": {"+2, not settled": [["O", 1.94, -0.83, 0.32], ["O", -0.72, -1.39, -1.48], ["O", -1.14, -1.42, 1.3], ["O", 1.16, 1.93, 0.4], ["O", -0.99, 1.3, -1.65], ["O", -1.56, 1.32, 1.11], ["O", 1.09, 1.21, 1.72], ["Hf", -2.25, -2.46, -0.39], ["Hf", 2.68, -0.27, 2.23], ["Hf", -2.69, -0.28, 2.28], ["Hf", -1.77, -0.25, -3.05], ["O", -3.4, -0.95, 0.4], ["O", 1.29, -1.6, 2.9], ["Hf", -2.16, 2.82, -0.37], ["O", 2.18, -1.75, -2.29], ["Hf", -0.47, 2.47, 2.64]], "+1, not settled": [["O", 1.81, -1.08, 0.36], ["O", 1.15, 1.67, -0.73], ["O", 0.74, 0.72, 2.01], ["O", -0.83, -1.51, -1.51], ["O", -1.67, 1.22, 1.05], ["O", -1.2, -1.58, 1.25], ["O", -1.21, 1.16, -1.69], ["Hf", 2.45, -0.42, 2.24], ["Hf", 0.41, 2.26, -2.61], ["Hf", -2.29, -2.61, -0.37], ["Hf", -0.48, 2.22, 2.66], ["Hf", -2.7, -0.36, 2.2], ["Hf", -2.26, 2.66, -0.41], ["Hf", -1.78, -0.32, -3.08], ["O", -3.43, -1.03, 0.24], ["O", 2.09, -1.87, -2.29]], "0": [["O", 1.82, -1.07, 0.34], ["O", 1.16, 1.66, -0.74], ["O", -0.76, -1.51, -1.49], ["O", 0.76, 0.73, 2.0], ["O", -1.66, 1.23, 1.05], ["O", -1.19, -1.58, 1.24], ["O", -1.22, 1.14, -1.7], ["Hf", 2.48, -0.4, 2.23], ["Hf", 0.39, 2.23, -2.62], ["Hf", -2.29, -2.57, -0.44], ["Hf", -0.47, 2.22, 2.64], ["Hf", -2.7, -0.38, 2.19], ["Hf", -2.25, 2.66, -0.42], ["O", -3.42, -1.02, 0.27], ["Hf", -1.84, -0.39, -3.06], ["O", 2.11, -1.88, -2.31]], "-1": [["O", 1.92, -1.06, 0.39], ["O", 1.18, 1.75, -0.74], ["O", -0.8, -1.55, -1.53], ["O", 0.78, 0.74, 2.1], ["O", -1.24, -1.61, 1.29], ["O", -1.72, 1.28, 1.11], ["O", -1.25, 1.18, -1.72], ["Hf", 2.47, -0.38, 2.24], ["Hf", -2.29, -2.55, -0.42], ["Hf", 0.41, 2.25, -2.59], ["Hf", -2.68, -0.35, 2.2], ["Hf", -2.23, 2.66, -0.4], ["Hf", -0.46, 2.22, 2.66], ["Hf", -1.83, -0.37, -3.03], ["O", -3.42, -0.99, 0.28], ["O", 2.11, -1.87, -2.29]]}}}, "notes": {"on all the methods": ["Charges from +2 to −2 were calculated, in a supercell of 72 atoms whose images lie 9.5 Å apart. There, at one mean-value k-point, away from Γ, VASP relaxed 68 defect structures with PBEsol, and then, with r²SCAN, the best at each charge that the defect held. A relaxation stops, often at its first step in the second functional, once it is predicted to gain under 4 meV more in the first or 8 meV in the second (16 after its first step), and that gain is counted. One that runs out of steps may have up to 50 meV left. The size correction (after Kumagai and Oba) uses a static permittivity of 15 to 20 by axis. Of the structures in PBEsol, 20 began from random distortions, at charges of +2, 0 and −1, and twelve of these came to no usable end. Where PBEsol left other forms near the best there, the lowest few were relaxed in r²SCAN too. That stage found no clearly lower state that is counted.", "An electron that might trap itself beside it wasn't sought.", "This Ce has no valence electron left to give once the defect's charge is 0, so at +2 the further holes are on the host's atoms.", "Only the nearest neighbours are listed, so longer bonds may be left out.", "Every value leaves out spin–orbit coupling, which in r²SCAN hardly changes the host's gap.", "The host was relaxed with its symmetry kept. On a coarser k-mesh that both codes took, VASP's gap with the supercell's PAW files differs from our DFT code's in HSE06 by −0.087 eV (−1.5%), and in DD-RSH-CAM by −0.165 eV (−2.4%). The conduction-band bottom is set by our DFT code's gap, so depths below it from VASP's cells would change by as much against VASP's own.", "DD-RSH-CAM's share of exact exchange comes from the electronic permittivity in r²SCAN, and wasn't made self-consistent. Fitted to the screening in the random-phase approximation on r²SCAN's bands, its inverse range is 1.51 Å⁻¹.", "The search can still miss a lower structure. In 91 settled defects of a random sample, twelve further random starting structures at each charge that they held lowered the least energy at some Fermi level by over 0.1 eV in 11, in r²SCAN's first supercell. The median of those falls was 0.4 eV (17% of the gap), and the largest 1.9 eV. Counting unstable charges too, 27 of 424 states fell by over 0.1 eV. This record's values include no such further random structures.", "To scale any error here, 0.1 eV is 1.8% of this crystal's gap in HSE06. The tests and other runs of ours that the methods' notes cite mostly used earlier builds of the programs."], "on r²SCAN": ["Aligned by the mean electrostatic potential, HSE06's valence-band top lies 0.70 eV below r²SCAN's, and its conduction-band bottom 0.43 eV above r²SCAN's, whose gap is 4.55 eV with the supercell's settings. Unless it is said below, a deep level stays put while those edges move, so its depth changes by that edge's shift.", "With r²SCAN, VASP also relaxed the states that are stable or nearly so in a larger supercell, of 144 atoms whose images lie 12.4 Å apart, and corrected them likewise. That changed their energies by +0.10 eV at +2, −0.01 eV at +1 with the hole trapped, −0.03 eV at 0 and −0.05 eV at −1. The results include those changes, while the structures and the relaxation that follows a capture are the first cell's. Any other charge takes the change of the nearest one that was repeated without a trapped carrier. Counting from the valence-band top, the first cell alone gave (+2/+1) unsettled at 0.12 eV; (+1/0) at 0.49 eV; (0/−1) at 3.76 eV. Not all of that is settled.", "At a charge of 0, it has 7 O at 2.14 to 2.38 Å, where Hf had 7 O at 2.04 to 2.25 Å. At a charge of −1, with one unpaired electron and 94% of the atoms' spin on one Ce, it has 7 O at 2.23 to 2.43 Å, where Hf had 7 O at 2.04 to 2.25 Å. At a charge of +2, it has 7 O at 2.13 to 2.37 Å, where Hf had 7 O at 2.04 to 2.25 Å, and one O atom has moved 1.1 Å off its site, and two O have formed a bond of 1.50 Å. At a charge of +1 the defect has the localised hole. 62% of its orbital is on one O, with 7% on another O nearby. The first O's 3 bonds to Hf, of 2.03 to 2.15 Å, lengthen by between 0.08 and 0.12 Å.", "Of that relaxation, 0.33 eV is the correction for the cell's size, mostly for the ions' polarisation beyond it. The motion and its forces are only those within the cell. By the forces that set off that motion, the phonons' mean energy is 76 meV, and so the Huang–Rhys factor is 12. That makes the band 0.62 eV wide at half its height in the cold, and 0.66 eV at 300 K. The two states' parabolas cross 2.2 eV up, which is the classical barrier to capture without light. Any error in HSE06's gap passes into these energies. Stiff modes rule the phonons' mean energy, so the Huang–Rhys factor is a lower bound. This isn't the light of a transition within Ce's own d or f shells, which wasn't calculated. The hole is taken from its band's edge, though by this method it first traps itself in this crystal, by 0.40 eV, which would lower the zero-phonon line by as much. In our tests of an earlier version of this method in GaN, emission peaks were 0.15 to 0.9 eV too low, or 4 to 26% of its gap.", "Where Ce has a partly filled d or f shell, its levels are less sure, since r²SCAN misplaces such a shell. Spin–orbit coupling is left out, though it is strong in the f shell of Ce.", "At a charge of +2, some of the holes are in a bond between the host's own O atoms. In r²SCAN the lowest such bond that we found in the perfect crystal, calculated likewise, has its own level (+2/0) 0.30 eV above the valence-band top. The defect's state in r²SCAN lies 0.12 eV higher than it would with such holes in such bonds far away, so they are taken as the host's, and that method counts no charge from +2 up. A hole traps itself beside it by 0.47 eV, and in the perfect crystal by 0.40 eV, so the defect hardly binds it, and the energy and levels at a charge of +1 aren't counted. Whether a charge more positive than 0 is stable isn't known, since that turns on an energy that this method can't give.", "These numbers aren't settled, and are only for information. With the Fermi level at the valence-band top, the formation energy came out at 0.47 eV at a charge of +2 and 0.48 eV at +1. A localised carrier's energy is from an orbital of the distorted cell without it, and moves with its band edge from r²SCAN to HSE06. Counted from the valence-band top, the runs put the level (+2/+1) at 0.01 eV and the level (+1/0) at 0.47 eV.", "O₂ is taken as no richer than at 1000 K and 1 bar, and all else is at 0 K. With the Fermi level less than 0.99 eV below the conduction-band bottom its energy is below zero, so it would form until it had pushed the Fermi level back.", "HSE06 often makes so wide a gap too narrow, by a few tenths of an eV or, in the widest, by over 2 eV, so levels may lie further from one edge or both than is given, and one just inside the true gap may be missed. The edges' error also passes into the formation energies of charged states, and of those with a shallow or localised carrier.", "The chemical potentials rest on energies at 0 K in r²SCAN, by our DFT code, of the elements, the host and any competing phases, each relaxed within its symmetry and searched for lower magnetic states in small cells. Those phases were picked from lists of known and predicted crystals by earlier calculations and learned potentials' estimates, so one may have been missed. Unmeasured cells that seem to be only the host with a little of the guest weren't counted.", "The formation energy depends only on the difference between the two chemical potentials, and other pairs may give the same."], "on HSE06": ["Our DFT code then relaxed the perfect cell and four of the defect's structures in HSE06, on the same lattice. The perfect cell's atoms hardly moved. The valence-band top and the gap of 5.72 eV are HSE06's by our DFT code for the crystal's own cell, whose atoms were relaxed likewise, but on a k-mesh and with its symmetry kept. That widened the gap by 0.04 eV.", "The study in r²SCAN has these doubts. At a charge of +2, some of the holes are in a bond between the host's own O atoms. In r²SCAN the lowest such bond that we found in the perfect crystal, calculated likewise, has its own level (+2/0) 0.30 eV above the valence-band top. The defect's state in r²SCAN lies 0.12 eV higher than it would with such holes in such bonds far away, so they are taken as the host's, and that method counts no charge from +2 up. A hole traps itself beside it by 0.47 eV, and in the perfect crystal by 0.40 eV, so the defect hardly binds it, and the energy and levels at a charge of +1 aren't counted. Whether a charge more positive than 0 is stable isn't known, since that turns on an energy that this method can't give. The hybrid started only from its structures, so a level beside a charge of +1 isn't settled here either.", "At a charge of +2, some of the holes are in a bond between the host's own O atoms. In HSE06 the lowest such bond that we found in the perfect crystal, calculated likewise, has its own level (+2/0) 0.48 eV above the valence-band top. The defect's state in HSE06 lies 0.13 eV higher than it would with such holes in such bonds far away, so they are taken as the host's, and that method counts no charge from +2 up. Whether a charge more positive than 0 is stable isn't known.", "At each structure's end our DFT code searched for a lower electronic state, with the net spin free. The atoms were held in that search, so it can miss a state that is lower only once they have moved. For the states that count it found none more than 0.03 eV lower.", "With r²SCAN, VASP also relaxed the states that are stable or nearly so in a larger supercell, of 144 atoms whose images lie 12.4 Å apart, and corrected them likewise. That changed their energies by +0.10 eV at +2, −0.01 eV at +1, −0.03 eV at 0 and −0.05 eV at −1. HSE06 wasn't run in that cell, and its energies at those charges are given the same changes. Any other charge takes the change of the nearest one that was repeated without a trapped carrier. Where its own hole is spread and not trapped, that state takes the change of the one without it.", "As the Fermi level rises through the gap, the defect's charge seems to go from +2 to 0, then −1. (+2/0) isn't settled, and came out 0.42 eV above the valence-band top and 5.31 eV below the conduction-band bottom. It takes more than one electron at once (negative U), and there the charge +1 lies 0.18 eV higher. (0/−1) lies 3.63 eV above the valence-band top and 2.09 eV below the conduction-band bottom.", "That study's energy at a charge of +1 isn't plain r²SCAN's, whose self-interaction tends to spread a carrier. The trapped hole's energy is taken from its orbital, as calculated in the same structure without that carrier. Not all of that study's levels are settled.", "At a charge of 0, it has 7 O at 2.13 to 2.36 Å, where Hf had 7 O at 2.04 to 2.24 Å. At a charge of −1, with one unpaired electron and 97% of the atoms' spin on one Ce, it has 7 O at 2.21 to 2.42 Å, where Hf had 7 O at 2.04 to 2.24 Å. At a charge of +2, it has 7 O at 2.11 to 2.34 Å, where Hf had 7 O at 2.04 to 2.24 Å, and one O atom has moved 1.1 Å off its site, and two O have formed a bond of 1.45 Å.", "The defect's own relaxation in HSE06 gained 0.09 eV at +2, 0.04 eV at +1, 0.02 eV at 0 and 0.02 eV at −1. With self-interaction taken out, the study in r²SCAN traps a hole 0.47 eV from the valence-band top, at a charge of +1. Methods can differ by half an eV or more on such a carrier, even on one structure.", "At a charge of −1 the defect can capture a hole from the valence-band top, which frees 3.63 eV. The atoms then move, by 1.3 amu^½ Å in mass-weighted distance, and give 1.00 eV to phonons, so the emission peaks at 2.63 eV. Of that relaxation, 0.35 eV is the correction for the cell's size, mostly for the ions' polarisation beyond it. The motion and its forces are only those within the cell. By the forces that set off that motion, the phonons' mean energy is 78 meV, and so the Huang–Rhys factor is 13. That makes the band 0.66 eV wide at half its height in the cold, and 0.69 eV at 300 K. The two states' parabolas cross 1.7 eV up, which is the classical barrier to capture without light. Any error in HSE06's gap passes into these energies. Stiff modes rule the phonons' mean energy, so the Huang–Rhys factor is a lower bound. This isn't the light of a transition within Ce's own d or f shells, which wasn't calculated. This hybrid's light, as it's calculated here, wasn't checked against measurement.", "Where Ce has a partly filled d or f shell, its levels are less sure, since its starting structures and spins come from semilocal functionals, and a hybrid too can misplace such a shell. Spin–orbit coupling is left out, though it is strong in the f shell of Ce.", "HSE06 often makes so wide a gap too narrow, by a few tenths of an eV or, in the widest, by over 2 eV, so levels may lie further from one edge or both than is given, and one just inside the true gap may be missed."], "on DD-RSH-CAM": ["Our DFT code then relaxed the perfect cell and four of the defect's structures in DD-RSH-CAM, on the same lattice. The perfect cell's atoms moved by up to 0.02 Å, which gained 0.04 eV, and the defect's structures were given the same moves beforehand. The valence-band top and the gap of 6.84 eV are DD-RSH-CAM's by our DFT code for the crystal's own cell, whose atoms were relaxed likewise, but on a k-mesh and with its symmetry kept. That widened the gap by 0.09 eV. DD-RSH-CAM's share of exact exchange falls from 100% at short range to 22% at long range, which is the inverse of the crystal's electronic permittivity, and is half way between at 0.3 Å. Where a band edge is made of d levels whose shell isn't full, DD-RSH-CAM's gap can be far too wide: by 1 to 3 eV in the monoxides from MnO to NiO (Liu et al., 2020, J. Phys.: Condens. Matter 32, 015502). In our tests it is 0.7 eV too wide in TiO₂, whose shell is empty, and in LiCoO₂, whose cobalt has no moment, it is 6.5 eV where HSE06 gives 4.2.", "The study in r²SCAN has these doubts. At a charge of +2, some of the holes are in a bond between the host's own O atoms. In r²SCAN the lowest such bond that we found in the perfect crystal, calculated likewise, has its own level (+2/0) 0.30 eV above the valence-band top. The defect's state in r²SCAN lies 0.12 eV higher than it would with such holes in such bonds far away, so they are taken as the host's, and that method counts no charge from +2 up. A hole traps itself beside it by 0.47 eV, and in the perfect crystal by 0.40 eV, so the defect hardly binds it, and the energy and levels at a charge of +1 aren't counted. Whether a charge more positive than 0 is stable isn't known, since that turns on an energy that this method can't give. The hybrid started only from its structures, so a level beside a charge of +1 isn't settled here either.", "At a charge of +2, some of the holes are in a bond between the host's own O atoms. In DD-RSH-CAM the lowest such bond that we found in the perfect crystal, calculated likewise, has its own level (+2/0) 1.22 eV above the valence-band top. The defect's state in DD-RSH-CAM lies 0.17 eV higher than it would with such holes in such bonds far away, so they are taken as the host's, and that method counts no charge from +2 up. Whether a charge more positive than 0 is stable isn't known.", "At each structure's end our DFT code searched for a lower electronic state, with the net spin free. The atoms were held in that search, so it can miss a state that is lower only once they have moved. For the states that count it found none more than 0.03 eV lower.", "With r²SCAN, VASP also relaxed the states that are stable or nearly so in a larger supercell, of 144 atoms whose images lie 12.4 Å apart, and corrected them likewise. That changed their energies by +0.10 eV at +2, −0.01 eV at +1, −0.03 eV at 0 and −0.05 eV at −1. DD-RSH-CAM wasn't run in that cell, and its energies at those charges are given the same changes. Any other charge takes the change of the nearest one that was repeated without a trapped carrier. Where its own hole is spread and not trapped, that state takes the change of the one without it.", "As the Fermi level rises through the gap, the defect's charge seems to go from +2 to 0, then −1. (+2/0) isn't settled, and came out 1.13 eV above the valence-band top and 5.71 eV below the conduction-band bottom. It takes more than one electron at once, but there the charge +1 lies 0.03 eV higher, so near that a negative U isn't shown. (0/−1) lies 4.47 eV above the valence-band top and 2.37 eV below the conduction-band bottom.", "That puts (+1/0) 5.21 eV and (0/−1) 1.94 eV below HSE06's conduction-band bottom. That study's energy at a charge of +1 isn't plain r²SCAN's, whose self-interaction tends to spread a carrier. The trapped hole's energy is taken from its orbital, as calculated in the same structure without that carrier. Not all of that study's levels are settled.", "At a charge of 0, it has 7 O at 2.13 to 2.35 Å, where Hf had 7 O at 2.04 to 2.25 Å. At a charge of −1, with one unpaired electron and 98% of the atoms' spin on one Ce, it has 7 O at 2.21 to 2.42 Å, where Hf had 7 O at 2.04 to 2.25 Å. At a charge of +2, it has 7 O at 2.11 to 2.34 Å, where Hf had 7 O at 2.04 to 2.25 Å, and one O atom has moved 1.1 Å off its site, and two O have formed a bond of 1.44 Å.", "The defect's own relaxation in DD-RSH-CAM gained 0.12 eV at +2, 0.10 eV at +1, 0.03 eV at 0 and 0.02 eV at −1. With self-interaction taken out, the study in r²SCAN traps a hole 0.47 eV from the valence-band top, at a charge of +1. Methods can differ by half an eV or more on such a carrier, even on one structure.", "At a charge of −1 the defect can capture a hole from the valence-band top, which frees 4.47 eV. The atoms then move, by 1.5 amu^½ Å in mass-weighted distance, and give 1.14 eV to phonons, so the emission peaks at 3.33 eV. Of that relaxation, 0.36 eV is the correction for the cell's size, mostly for the ions' polarisation beyond it. The motion and its forces are only those within the cell. By the forces that set off that motion, the phonons' mean energy is 79 meV, and so the Huang–Rhys factor is 15. That makes the band 0.71 eV wide at half its height in the cold, and 0.74 eV at 300 K. The two states' parabolas cross 2.4 eV up, which is the classical barrier to capture without light. Any error in DD-RSH-CAM's gap passes into these energies. Stiff modes rule the phonons' mean energy, so the Huang–Rhys factor is a lower bound. This isn't the light of a transition within Ce's own d or f shells, which wasn't calculated. This hybrid's light, as it's calculated here, wasn't checked against measurement.", "Where Ce has a partly filled d or f shell, its levels are less sure, since its starting structures and spins come from semilocal functionals, and a hybrid too can misplace such a shell. Spin–orbit coupling is left out, though it is strong in the f shell of Ce."]}, "run_times": ["HSE06 single point, with a search for lower states, in our DFT code (72 atoms): 380 s on 8 vCPUs (AMD EPYC).", "HSE06 relaxation, with a search for lower states, in our DFT code (72 atoms): 234 s on 8 vCPUs (AMD EPYC).", "HSE06 band edges of the host in our DFT code (12 atoms): 18 s on 16 vCPUs (AMD EPYC).", "HSE06 relaxation of the host's own cell in our DFT code (12 atoms): 77 s on 8 vCPUs (AMD EPYC).", "HSE06 band edges of the host in our DFT code (12 atoms): 34 s on 8 vCPUs (AMD EPYC).", "HSE06 relaxation, with a search for lower states, in our DFT code, 3 runs (72 atoms): 25 to 46 s each on one H200.", "HSE06 relaxation, with a search for lower states, in our DFT code (72 atoms): 30 s on one H100.", "DD-RSH-CAM single point, with a search for lower states, in our DFT code (72 atoms): 658 s on 8 vCPUs (AMD EPYC).", "DD-RSH-CAM relaxation, with a search for lower states, in our DFT code (72 atoms): 457 s on 8 vCPUs (AMD EPYC).", "DD-RSH-CAM band edges of the host in our DFT code (12 atoms): 44 s on 16 vCPUs (AMD EPYC).", "DD-RSH-CAM relaxation of the host's own cell in our DFT code (12 atoms): 110 s on 8 vCPUs (AMD EPYC).", "DD-RSH-CAM band edges of the host in our DFT code (12 atoms): 155 s on 8 vCPUs (Intel Xeon).", "DD-RSH-CAM relaxation, with a search for lower states, in our DFT code, 3 runs (72 atoms): 42 to 79 s each on one H100.", "DD-RSH-CAM relaxation, with a search for lower states, in our DFT code (72 atoms): 48 s on one H200.", "HSE06 single point, with a search for lower states, in our DFT code (72 atoms): 29 s on one H200.", "DD-RSH-CAM single point, with a search for lower states, in our DFT code (72 atoms): 25 s on one H200.", "HSE06 single point of a reference in our DFT code, 2 runs (1 to 2 atoms): 25 to 61 s each on 8 vCPUs (AMD EPYC).", "r²SCAN single point, with a search for lower states, in our DFT code, 5 runs (72 atoms): 57 to 159 s each on 8 vCPUs (AMD EPYC, Intel Xeon).", "r²SCAN single point of a reference in our DFT code, 2 runs (1 to 2 atoms): 3 to 7 s each on 8 vCPUs (AMD EPYC).", "G₀W₀ of the host in our DFT code (12 atoms): 7 s on 32 vCPUs (AMD EPYC).", "G₀W₀ of a doped supercell in our DFT code (72 atoms): 86 s on 16 vCPUs (AMD EPYC)."]}